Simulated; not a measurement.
{"formula": "Cs8Ga5H15", "space_group": "Fd-3", "property": "Bader charges", "method": {"name": "r²SCAN, with Bader's analysis of the density", "program": "our DFT code", "known_error": "In our tests on over 100 crystals, our DFT code's and VASP's mean charges of an element differed by 0.01 e in the median, and by about 0.3 e at most, in perchlorates, where our DFT code's match a calculation with all the electrons."}, "notes": ["Sites are numbered by element in the order of the structure's list, and are given only where an element's atoms differ by 0.05 e or more.", "A Bader charge is not an oxidation state: in a salt it's usually smaller, and in an alloy it also counts how the atoms share the space.", "Our own script averages the atoms' charges, and gives any maximum of the density on a bond between two like atoms of a non-metal or metalloid to those atoms.", "The remaining notes are on the crystal's structure and ground state.", "The gap in r²SCAN is typically 20 to 30% too narrow, by our tests."], "values": {"mean_charges_e": {"Cs": 0.79, "Ga": 0.43, "H": -0.56}, "charges_of_unlike_sites_e": {"Ga1": -0.18, "Ga2": 0.58, "H1": -0.74, "H2": -0.76, "H3": -0.52}, "mean_basin_volumes_Å3": {"Cs": 40.3, "Ga": 19.8, "H": 14.8}}, "structure": {"origin_choice": 2, "cell": {"a": 17.268}, "sites": [["Cs", "16c", 0, 0, 0], ["Cs", "48f", 0.4496, 0.125, 0.125], ["Ga", "8a", 0.125, 0.125, 0.125], ["Ga", "32e", 0.2082, 0.2082, 0.2082], ["H", "8b", 0.625, 0.625, 0.625], ["H", "16d", 0.5, 0.5, 0.5], ["H", "96g", 0.0451, 0.0572, 0.3015]], "relaxed_in": "r²SCAN", "starting_structure": "a measured one, of the deuterated compound, from the Crystallography Open Database"}, "ground_state": {"method": "r²SCAN", "program": "our DFT code", "energy_above_hull_meV_per_atom": 0, "magnetic_order": "none"}, "run_times": {"this_property": ["Our DFT code, r²SCAN single point with Bader charges (56 atoms, 3×3×3 k-mesh): 20 s on 16 vCPUs (AMD EPYC)."]}}